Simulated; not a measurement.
{"formula": "SrPt3Ge2", "space_group": "P6/mmm", "property": "orbital make-up of the electronic states", "method": {"name": "r²SCAN, with Löwdin's projections of the states", "program": "our DFT code", "known_error": "In our tests on 61 crystals, our DFT code and VASP agreed within 0.05 eV on a centre and 1 point on a share nine times in ten, but another choice of orbitals often changes a share by 10 to 60% of itself, and typically moves a centre by 0.1 eV, or by 0.3 for an early metal's d and 0.7 for a metal's p."}, "notes": ["Our DFT code projects the states on free atoms' orbitals, made orthogonal by Löwdin's method, and our own script averages over energy, so counts and shares are approximate.", "A shell's centre is the mean energy of the middle 80% of its filled states, over all its element's atoms, and its marks are the means around their 10% and 90% points. Its count includes its share of the bonds, so a formally empty shell has one too.", "Energies are from the Fermi level, and states are counted down to −12 eV, or −17 for Ge 4s and Ge 4p. A shell may have gaps between its marks, so its centre is a mean and needn't be a level. Weight in a distant band can pull a mark far out, and the centre too.", "Densities of states are of both spins, and are converged to about 5%, except beside narrow peaks and in dips. Those at the Fermi level are averaged over about 0.1 eV, so beside a steep edge they take in its tail.", "The rest of the states lies in shells that aren't named, such as most elements' outer s, or in no orbital, as between the atoms. Most metals' empty p shells aren't projected on, so their neighbours' counts and shares take in part of that weight.", "The empty d shell of Sr is projected on for the shares, and not for the counts.", "The d shell of Sr is wide enough to take in part of the neighbours' states, so its weight at the Fermi level can be too high.", "These states are calculated without spin–orbit coupling, which would split Pt 5d."], "caution": "The crystal's structure or ground state is in some doubt; see the notes after the results.", "structure": {"cell": {"a": 5.772, "c": 3.89}, "sites": [["Sr", "1a", 0, 0, 0], ["Pt", "3g", 0.5, 0, 0.5], ["Ge", "2c", "1/3", "2/3", 0]], "relaxed_in": "r²SCAN", "starting_structure": "a calculated one from the Alexandria database"}, "values": {"filled_shells": {"Pt 5d": {"electrons_per_atom": 9.0, "centre_eV": -3.91, "lower_mark_eV": -6.1, "upper_mark_eV": -2.1}, "Ge 4s": {"electrons_per_atom": 1.5, "centre_eV": -9.71, "lower_mark_eV": -11.7, "upper_mark_eV": -2.9}, "Ge 4p": {"electrons_per_atom": 2.9, "centre_eV": -4.54, "lower_mark_eV": -7.4, "upper_mark_eV": -0.9}}, "states_at_the_fermi_level_per_eV_per_atom": 0.69, "mean_states_per_eV_per_atom_in_ranges_from_the_fermi_level": {"−1.5 to 0 eV": 0.35, "−0.3 to 0 eV": 0.67, "0 to 0.3 eV": 0.5, "0 to 1.5 eV": 0.43}, "shares_at_the_fermi_level_percent": {"Pt 5d": 45, "Ge 4p": 24, "Sr 4d": 11, "Ge 4s": 5, "the rest": 16}, "states_at_the_fermi_level_per_eV_per_atom_of_its_element": {"Sr 4d": 0.46, "Pt 5d": 0.61, "Ge 4s": 0.096, "Ge 4p": 0.49}}, "ground_state": {"method": "r²SCAN", "program": "our DFT code", "energy_above_hull_meV_per_atom": 72, "magnetic_order": "none"}, "notes_on_the_results": {"notes": ["Within 1.5 eV of the Fermi level the density of states, per eV and atom and averaged over about 0.1 eV, is highest (0.72) at −0.05 eV. It stays above half of that from −0.33 to +0.23 eV. Within 1.5 eV of the Fermi level it is lowest (0.19) at −0.60 eV.", "The remaining notes are on the crystal's structure and ground state.", "Another structure of this formula, one built by analogy with a form of SrNi₃Ge₂, in space group P6_3/mmc, lies 22 meV per atom below the crystal."]}, "run_times": {"this_property": ["Our DFT code, r²SCAN single point with density of states, 2 runs (6 atoms, 441 k-points, 2,873-point k-mesh for the density of states): 25 to 33 s each on 4 vCPUs (AMD EPYC).", "Of these, the runs added for the analysis of the shells (methods run: r²SCAN) used 2.2 vCPU-minutes.", "Of these, the runs added for the analysis of the Fermi level (methods run: r²SCAN) used 1.7 vCPU-minutes.", "A calculation may also rest on runs that weren't added for it."]}}